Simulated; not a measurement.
{"formula": "Cs7Cu6F19", "space_group": "P2_1/c", "property": "electric field gradients and quadrupole couplings", "method": {"name": "r²SCAN+U (U = 3 eV on Cu)", "program": "dft", "known_error": "In our tests on 74 crystals, none a known magnet or with a U, 83 quadrupole couplings lay typically 10% from the measured ones, but small ones can be far off, and in four salts with nearly degenerate d orbitals Fe's Mössbauer splittings were mostly 1.6 to 3 times too large."}, "notes": ["The gradients are for atoms at rest. Vzz is the tensor's principal value of largest size. A coupling is the size of eQVzz/h, for the isotope's tabulated quadrupole moment Q (Stone, IAEA, INDC(NDS)-0833, 2021). A site's number counts its element's sites in the structure's order.", "The gradients are those of the magnetic state, whose order, uneven filling of the orbitals or slight distortion can give a site a gradient or an asymmetry that the structure's symmetry forbids. Where it makes a site's atoms differ, the largest is given. An NQR line leaves out the hyperfine field of that order, which would split it.", "The remaining notes are on the crystal's structure and ground state.", "In our tests on five chlorides and bromides, the gap in r²SCAN with a U was up to 1.5 eV too narrow. We have tested no fluoride, whose gap may be several eV too narrow.", "r²SCAN+U can choose the wrong magnetic order, or give one to a crystal that really has none."], "caution": "Some of these results are doubtful; see the notes after them.", "structure": {"cell": {"a": 11.533, "b": 6.269, "c": 15.78, "beta": 98.18}, "sites": [["Cs", "2a", 0, 0, 0], ["Cs", "4e", 0.0949, 0.0084, 0.7071], ["Cs", "4e", 0.3407, -0.0042, 0.9346], ["Cs", "4e", 0.4462, 0.009, 0.6534], ["Cu", "4e", 0.1699, 0.0061, 0.4862], ["Cu", "4e", 0.2279, 0.5018, 0.8226], ["Cu", "4e", 0.2717, 0.5061, 0.6549], ["F", "2c", 0, 0, 0.5], ["F", "4e", 0.1222, 0.4998, 0.694], ["F", "4e", 0.1345, 0.1991, 0.3904], ["F", "4e", 0.1402, 0.7209, 0.8644], ["F", "4e", 0.2089, 0.7086, 0.0681], ["F", "4e", 0.2252, 0.2226, 0.0755], ["F", "4e", 0.3135, 0.22, 0.2812], ["F", "4e", 0.3162, 0.7026, 0.754], ["F", "4e", 0.3283, 0.5019, 0.9531], ["F", "4e", 0.4241, 0.5112, 0.6268]], "relaxed_in": "r²SCAN+U (U = 3 eV on Cu)", "starting_structure": "a measured one from the Crystallography Open Database"}, "values": {"sites": {"Cs1": {"Vzz_1e21_V_per_m2": 6.62, "asymmetry": 0.23, "isotope": "133Cs", "quadrupole_coupling_size_MHz": 0.549, "highest_NQR_line_MHz": 0.117}, "Cs2": {"Vzz_1e21_V_per_m2": -2.44, "asymmetry": 0.26, "isotope": "133Cs", "quadrupole_coupling_size_MHz": 0.203, "highest_NQR_line_MHz": 0.043}, "Cs3": {"Vzz_1e21_V_per_m2": -4.64, "asymmetry": 0.97, "isotope": "133Cs", "quadrupole_coupling_size_MHz": 0.385, "highest_NQR_line_MHz": 0.074}, "Cs4": {"Vzz_1e21_V_per_m2": 5.02, "asymmetry": 0.42, "isotope": "133Cs", "quadrupole_coupling_size_MHz": 0.416, "highest_NQR_line_MHz": 0.088}, "Cu1": {"Vzz_1e21_V_per_m2": -22.3, "asymmetry": 0.4, "Vzz_axis": "at 87° to its shortest bond (to F)", "isotope": "63Cu", "quadrupole_coupling_size_MHz": 119, "highest_NQR_line_MHz": 60.8}, "Cu2": {"Vzz_1e21_V_per_m2": 21.6, "asymmetry": 0.74, "Vzz_axis": "towards a neighbouring F", "isotope": "63Cu", "quadrupole_coupling_size_MHz": 115, "highest_NQR_line_MHz": 62.4}, "Cu3": {"Vzz_1e21_V_per_m2": -19.7, "asymmetry": 0.31, "Vzz_axis": "at 89° to its shortest bond (to F)", "isotope": "63Cu", "quadrupole_coupling_size_MHz": 105, "highest_NQR_line_MHz": 53.2}, "F1": {"Vzz_1e21_V_per_m2": 13.5, "asymmetry": 0.13}, "F2": {"Vzz_1e21_V_per_m2": 7.17, "asymmetry": 0.73}, "F3": {"Vzz_1e21_V_per_m2": -7.31, "asymmetry": 0.59}, "F4": {"Vzz_1e21_V_per_m2": 8.62, "asymmetry": 0.3}, "F5": {"Vzz_1e21_V_per_m2": 11.4, "asymmetry": 0.13}, "F6": {"Vzz_1e21_V_per_m2": 10.7, "asymmetry": 0.15}, "F7": {"Vzz_1e21_V_per_m2": 8.86, "asymmetry": 0.21}, "F8": {"Vzz_1e21_V_per_m2": -6.92, "asymmetry": 0.26}, "F9": {"Vzz_1e21_V_per_m2": 6.43, "asymmetry": 0.84}, "F10": {"Vzz_1e21_V_per_m2": 9.3, "asymmetry": 0.13}}}, "ground_state": {"method": "r²SCAN+U", "program": "dft", "energy_above_hull_meV_per_atom": 0, "magnetic_order": "antiferromagnetic"}, "notes_on_the_results": {"notes": ["By Löwdin's projections, Cu1's d orbitals hold 9.17 electrons, and dxy + dx²−y² − (dxz + dyz)/2 − dz² is −0.74, with z along the axis of Vzz; Cu2's d orbitals hold 9.18 electrons, and dxy + dx²−y² − (dxz + dyz)/2 − dz² is +0.71, with z along the axis of Vzz; Cu3's d orbitals hold 9.18 electrons, and dxy + dx²−y² − (dxz + dyz)/2 − dz² is −0.73, with z along the axis of Vzz. These counts move charge from anions to cations, so they compare only between sites with like neighbours, and to about 0.03 electron. A positive imbalance makes Vzz more positive, but uneven p orbitals, which aren't counted, often outweigh it.", "Where the asymmetry is near 1, Vzz's sign and axis say little.", "The remaining notes are on the crystal's structure and ground state.", "The electrons with a U may settle in several states, and this is the lowest that a search found in this cell."]}, "run_times": {"this_property": ["r²SCAN+U single point with electric field gradients (64 atoms, 36 k-points, spin-polarised): 9.9 min on 16 vCPUs (Intel Xeon).", "r²SCAN+U single point (64 atoms, 36 k-points, spin-polarised): 8.6 min on 16 vCPUs (Intel Xeon).", "Together these used 4.9 vCPU-hours."]}}